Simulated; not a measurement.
{"formula": "TlCuPS3", "space_group": "P2_1/c", "property": "relaxed structure and formation energy", "method": {"name": "r²SCAN", "program": "our DFT code", "known_error": "On compounds other than oxides and halides in our tests, it missed measured formation enthalpies by 0.06 eV per atom and volumes by 1.6% on average. Its competing phases and elements may have used one too. Put on one zero, their energies agreed within 0.13 meV per atom in nine of ten, but about one magnetic run in fifty ended in another state."}, "notes": ["A learned potential took the relaxation's first steps, and DFT finished it. No distortion of lower symmetry was looked for, except any that an order of spins or orbitals brings, so the crystal may be unstable against one.", "The values with spin–orbit coupling rest on a further run, with no atom moved. All the others leave it out. In our tests on six compounds, our DFT code and VASP differed by 0.01 eV per atom on average in the coupling's effect on the formation energy.", "The hull is built from a list of measured and predicted phases of these elements, in the same method. Most of those were relaxed by a learned potential and then loosely by DFT, which in a few left the potential's cell as it was.", "In our tests the cohesive energies of 22 transition metals missed by 0.4 eV per atom on average, and a compound carries its elements' errors in proportion.", "Without spin–orbit coupling, which lowers free atoms of Tl, Pb, Bi and Po, the cohesive energy is too high.", "A label such as S1 counts that element's sites, in the structure's order.", "Our list of phases has no other structure of this formula, so none was compared.", "r²SCAN puts Cu's and Ag's filled d levels too high, so such a compound's gap is typically 0.6 to 1.1 eV too narrow, and can close.", "With spin–orbit coupling a gap in r²SCAN is usually too narrow, so it needn't be nearer the real one than the gap without."], "structure": {"cell": {"a": 7.498, "b": 8.754, "c": 11.095, "beta": 130.9}, "sites": [["Tl", "4e", 0.1913, 0.0235, 0.2592], ["Cu", "4e", 0.4163, 0.1663, 0.7392], ["P", "4e", 0.4253, 0.606, 0.4259], ["S", "4e", 0.1887, 0.5299, 0.199], ["S", "4e", 0.282, 0.7244, 0.5038], ["S", "4e", 0.29, 0.222, 0.018]], "relaxed_in": "r²SCAN", "before_relaxation": {"source": "a calculated one from the Materials Project", "space_group": "P2_1/c", "cell": {"a": 7.361, "b": 9.167, "c": 10.901, "beta": 129.88}, "sites": [["Tl", "4e", 0.1996, 0.0186, 0.2628], ["Cu", "4e", 0.4146, 0.1667, 0.7375], ["P", "4e", 0.4288, 0.6016, 0.4252], ["S", "4e", 0.1945, 0.5289, 0.1965], ["S", "4e", 0.2789, 0.7172, 0.5015], ["S", "4e", 0.2814, 0.2128, 0.0176]]}}, "values": {"formation_energy_eV_per_atom": -0.438, "energy_above_hull_meV_per_atom": 0, "cohesive_energy_eV_per_atom": 3.48, "band_gap_eV": 2.37, "gap_is_direct": false, "least_direct_gap_eV": 2.39, "density_g_per_cm3": 4.77, "volume_Å3_per_atom": 22.93, "magnetic_order": "none", "formation_energy_with_spin_orbit_eV_per_atom": -0.412, "band_gap_with_spin_orbit_eV": 2.02, "least_direct_gap_with_spin_orbit_eV": 2.03, "dimensions_of_bonding": 3, "is_polar": false, "nearest_neighbours_Å": {"P–S": 2.02, "Cu–S": 2.2, "Tl–S": 3.17}, "neighbours": {"Tl": "7 S at 3.17 to 3.71 Å and 2 Cu at 3.28 and 3.37 Å [2 more S at 3.95 to 3.97 Å]", "Cu": "3 S (1 at 2.20 and 2 at 2.25 Å) and 2 Tl at 3.28 and 3.37 Å [CuS₃ trigonal plane]", "P": "3 S (1 at 2.02, 1 at 2.05 and 1 at 2.06 Å) and 1 P at 2.23 Å", "S1": "1 P at 2.02 Å, 1 Cu at 2.25 Å (P–S–Cu 94°) and 1 Tl at 3.17 Å", "S2": "1 P at 2.05 Å, 1 Cu at 2.25 Å (P–S–Cu 93°) and 3 Tl (1 at 3.26, 1 at 3.50 and 1 at 3.71 Å)", "S3": "1 P at 2.06 Å, 1 Cu at 2.20 Å (P–S–Cu 106°) and 3 Tl (1 at 3.31, 1 at 3.55 and 1 at 3.65 Å)"}, "shortest_distances_of_other_pairs_Å": {"Tl–P": 3.7}, "lowest_mixture_of_other_formulas": [{"formula": "Tl3CuP2S7", "space_group": "P2_1/c", "share_of_atoms": 0.415, "formation_energy_eV_per_atom": -0.462, "structure_is_by_analogy": true}, {"formula": "Cu3PS4", "space_group": "Pmn2_1", "share_of_atoms": 0.34, "formation_energy_eV_per_atom": -0.372, "structure_is_from": "the Materials Project"}, {"formula": "Tl4P2S6", "space_group": "P2_1/c", "share_of_atoms": 0.213, "formation_energy_eV_per_atom": -0.51, "structure_is_by_analogy": true}, {"formula": "Cu2P7", "space_group": "C2/m", "share_of_atoms": 0.032, "formation_energy_eV_per_atom": -0.154, "structure_is_from": "the Materials Project"}], "energy_above_that_mixture_meV_per_atom": -7}, "notes_on_the_results": {"notes": ["Through its 7 S, Tl shares edges with 4 Tl, 1 Cu and 2 P, and corners with 4 Tl, 5 Cu and 3 P. Through its 3 S, Cu shares an edge with 1 Tl, and corners with 5 Tl and 3 P. Through its 3 S, P shares edges with 2 Tl, and corners with 3 Tl and 3 Cu.", "The formation energy is relative to hcp Tl, fcc Cu, black P (measured enthalpies usually start from red P or else from white P, which lies higher) and orthorhombic S₈.", "No moments survive from a start with parallel spins.", "The band gap is indirect, from a point near k = (0.38, 0.04, −0.75) to Γ. The least direct gap lies at Γ. Here k is in the reciprocal axes of the conventional cell."]}, "run_times": {"relaxation_and_ground_state": ["The learned potential PET-MAD, first guess at the structure, which DFT may not use (24 atoms): 12 s on 4 vCPUs (Intel Xeon).", "Our DFT code, r²SCAN single point (24 atoms, 24 k-points, spin-polarised): 14 s on 16 vCPUs (AMD EPYC).", "Our DFT code, r²SCAN single point (24 atoms, 16 k-points): 15 s on 4 vCPUs (AMD EPYC).", "Our DFT code, r²SCAN relaxation, 2 runs (24 atoms): 13 s (72 k-points, 2 steps) and 24 s (24 k-points, 11 steps) on 16 vCPUs (AMD EPYC).", "Our DFT code, r²SCAN single point with band energies, 3 runs (24 atoms, 3×3×3 k-mesh): from 10 s (bands at 17 k-points) to 29 s (bands at 56 k-points) on 16 vCPUs (AMD EPYC), summing to 57 s.", "Our DFT code, r²SCAN+SOC single point with band energies, 2 runs (24 atoms, 16 k-points): 23 s (with a search for the band edges over many further k-points) and 30 s (bands at 14 k-points) on 16 vCPUs (AMD EPYC).", "Together these used 45 vCPU-minutes."]}}